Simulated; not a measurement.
{"material": "amorphous Hf₃₇Ta₂₇Te₃₆ oxide", "family": "optical oxide films and glasses", "design": {"base": "Ta", "second": "Hf", "second_percent": 37, "third": "Te", "third_percent": 36, "fourth": null, "fourth_percent": 0}, "nominal_atomic_percent": {"Hf": 11.8, "O": 68.1, "Ta": 8.61, "Te": 11.48}, "method": "The learned potential PET-MAD-S 1.6 cooled 6 melts of about 100 atoms (starting temperature 4300 to 4500 K) at 95 to 98 K/ps, with its pressure corrected to DFT's, to 45% of their starting temperature, and then to 300 K in a few ps. r²SCAN+rVV10 then relaxed each glass's atoms and volume at 0 K. Springs kept the hot anions from pairing. So fast a quench leaves more disorder than a real glass has, and the composition may really crystallise or unmix. VASP then calculated the cells in r²SCAN+rVV10 at one k-point, without spin. A cell counts as relaxed if no force is over 0.15 eV/Å. A learned potential proposes how the ions follow a strain or a field, and directions in which it slides are pinned. That can leave one cell's modulus a fifth too high. The moduli are Voigt's averages, an upper bound. Neighbours are counted within 1.32 times the cation's usual distance to its three nearest anions, and their means are over the cations. The mean bond length averages each kind of bond's median. The formation energy is from the elements' crystals and molecules, whose runs had their own cutoff and k-meshes, with no correction. The electrons' responses are plain r²SCAN's. The spectrum is of independent electrons on a finer mesh, with the empty bands raised by HSE06's shift. Tauc's line is fitted where α is 30,000 to 200,000 per cm, and no gap is given where it ends well below the cells' lowest transitions. The index is at 633 nm, from ε∞ in a finite field, with that spectrum's dispersion.", "check_against_measurements": {"summary": "Against measurements on dense films and bulk glasses of oxides and oxynitrides, this method's mean error, and its root-mean-square error in a change, were: density 1% low and 5% (45 cases); Young's modulus 18% low and 21% (29 cases); index 1% high and 3% (34 cases); dielectric constant κ 3% low and 37% (76 cases); Tauc gap 13% low and 23% (31 cases, and 1 with no value). Over amorphous materials of all sorts, they were 1% high and 2% for 50 bond lengths, and 1% high and 13% for 53 coordination numbers. No formation energy or thermal conductivity was compared.", "properties": {"density": {"bar": "met", "least_change_taken_as_resolved": "12%"}, "Young's modulus": {"bar": "missed, with an error in a change of 21% (23% among films), against a bar of 11% and 64% for predicting no change", "least_change_taken_as_resolved": "26%"}, "refractive index": {"bar": "missed, with an error in a change of 4.1% among films, against a bar of 3.5% and 19% for predicting no change", "least_change_taken_as_resolved": "7%"}, "dielectric constant κ": {"bar": "missed, with an error in a change of 37% (45% among films), against a bar of 15% and 90% for predicting no change", "least_change_taken_as_resolved": "57%"}, "Tauc gap": {"bar": "missed, with an error in a change of 23%, against a bar of 9% and 39% for predicting no change", "least_change_taken_as_resolved": "26%"}, "mean bond length": {"bar": "missed, with an error in a change of 2.7% among films, against a bar of 2% and 22% for predicting no change", "least_change_taken_as_resolved": "4%"}, "mean coordination number": {"bar": "missed, with an error in a change of 13% (15% among films), against a bar of 10% and 69% for predicting no change", "least_change_taken_as_resolved": "17%"}}}, "density_g_per_cm3": {"mean": 7.191, "standard_error": 0.1, "cells": 6}, "youngs_modulus_gpa": {"mean": 80.482, "standard_error": 5.441, "cells": 6}, "refractive_index": {"mean": 2.096, "standard_error": 0.027, "cells": 4}, "static_dielectric_constant": {"mean": 18.577, "standard_error": 1.369, "cells": 4}, "tauc_gap_ev": {"mean": 4.053, "standard_error": 0.049, "cells": 4}, "mean_coordination": {"mean": 5.406, "standard_error": 0.079, "cells": 6}, "mean_bond_length_angstrom": {"mean": 2.031, "standard_error": 0.007, "cells": 6}, "formation_energy_ev_per_atom": {"mean": -2.605, "standard_error": 0.019, "cells": 6}, "reuss_lower_bound_on_youngs_modulus_gpa": 71.471, "neighbours": {"Hf": {"O": {"number": 6.465, "median_distance_angstrom": 2.111}}, "O": {"Hf": {"number": 1.12, "median_distance_angstrom": 2.111}, "Ta": {"number": 0.763, "median_distance_angstrom": 1.994}, "Te": {"number": 0.649, "median_distance_angstrom": 1.937}}, "Ta": {"O": {"number": 6.019, "median_distance_angstrom": 1.994}}, "Te": {"O": {"number": 3.855, "median_distance_angstrom": 1.937}}}, "spectrum": {"note": "Near and below the gap it includes the defect states that so fast a quench leaves.", "photon_energy_ev": [3.1, 3.6, 4.1, 4.6, 5.1, 5.6, 6.1, 6.6, 7.1], "epsilon_2": [0.0, 0.0, 0.047, 0.425, 1.289, 2.502, 3.728, 4.727, 5.229]}, "notes_on_the_results": {"remarks": ["HSE06's highest filled and lowest empty levels at Γ, which may be a defect's, lie 3.78, 3.94, 3.98, 4.16 eV apart in the cells. It puts the six levels on each side of the gap 0.95 eV further apart, on average, than r²SCAN does.", "Tauc's line is fitted to the cells' mean r²SCAN spectrum of independent electrons, raised by that much, where α is 30,000 to 200,000 cm⁻¹. α first reaches 10,000 cm⁻¹ at 4.30 eV and 100,000 cm⁻¹ at 4.95 eV.", "The cells' own indices are 2.065, 2.147, 2.135, 2.036, and those cells' mean density is 7.235 g/cm³."]}, "run_times": ["melt and quench on the learned potential PET-MAD-S 1.6 (with VASP's single points, to correct its pressure), 6 runs (97 to 104 atoms): 5,208 to 9,375 s each on 4 vCPUs (AMD EPYC, Intel Xeon).", "r²SCAN+rVV10 relaxation in VASP, 6 runs (97 to 104 atoms): 426 to 816 s each on 16 vCPUs (AMD EPYC, Intel Xeon).", "r²SCAN response to a field in VASP, 4 runs (97 to 104 atoms): 1,482 to 3,579 s each on 16 vCPUs (AMD EPYC).", "r²SCAN+rVV10 force constants in VASP, 4 runs (97 to 104 atoms): 667 to 801 s each on 16 vCPUs (AMD EPYC, Intel Xeon).", "r²SCAN+rVV10 elastic constants in VASP, 6 runs (97 to 104 atoms): 988 to 1,881 s each on 16 vCPUs (AMD EPYC, Intel Xeon).", "HSE06 levels in VASP, 4 runs (97 to 104 atoms): 275 to 373 s each on 16 vCPUs (AMD EPYC).", "r²SCAN optical spectrum in VASP, 4 runs (97 to 104 atoms): 680 to 1,440 s each on 16 vCPUs (AMD EPYC, Intel Xeon)."]}